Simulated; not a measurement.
{"formula": "Cs2CaEuBi2", "space_group": "P-4m2", "property": "lattice thermal conductivity", "of": {"temperature_K": 300}, "method": {"name": "the phonons' Boltzmann equation with three-phonon, four-phonon and isotope scattering but none by spins, and wave-like tunnelling between branches, on forces from r²SCAN+rVV10", "program": "The DFT code, phono3py 4.13 and FourPhonon 1.3, with our own scripts for the force constants", "known_error": "In our test of r²SCAN near 300 K on 44 crystals that are bonded in three dimensions, it lay typically 13% above single crystals' measured values and 50% above polycrystals', and one in ten was off by a factor of 2. None of those was a metal or a magnet, or held hydrogen."}, "notes": ["The crystal is taken as perfectly ordered, and any mixing of its elements on one kind of site, as in a solid solution, would usually lower the conductivity, and greatly if their masses differ widely.", "The conductivity is a mean over directions, for the perfect lattice as it is at 0 K, whether or not that survives to this temperature.", "The force constants were fitted to the forces in 76 randomly displaced supercells, with Born charges found by perturbation theory with PBEsol+U, on the crystal as relaxed in that, with a U of 8.8 eV on Eu.", "The forces are those of the antiferromagnetic state that was calculated, at 0 K. Heat that the spins carry is left out, and so is their scattering of phonons. That scattering would lower the lattice's part, above all where the spins are disordered. In our test at 300 K, MnF₂, MnO and MnTe, and NiO and Fe₂O₃ with a U, came out at 0.7 to 1.4 times their measured conductivities, but Cr₂O₃ at 3.4 times.", "The strongest bonds set the cubic forces' share, which says little of a loosely held atom.", "The carriers' medians are weighted by the heat that each mode carries, and that of the free path needn't be the product of the other two. These medians follow whichever modes still carry the heat, so more scattering can raise them.", "Branches are counted from the lowest at each wavevector.", "The phonons' mesh has 2,025 wavevectors, and a listed mode's share of the heat is that of all its equivalent wavevectors together. The modes nearest Γ also stand for the longer waves that the mesh misses, so their shares, and those of the lowest frequencies, depend on the mesh. The four-phonon rates are sampled at random, so the lifetime and share of a mode that is scattered mostly that way can be far off.", "Tunnelling between branches is in the conductivity, and is left out of the shares of the heat and of the medians.", "The heat capacity and the diffusivity too are the vibrations' alone.", "Wavevectors q are in the reciprocal axes of the conventional cell.", "The vibrations are calculated without spin–orbit coupling, which can shift them with such heavy atoms.", "The remaining notes are on the crystal's structure and ground state.", "r²SCAN can make the volume of a compound of divalent Eu 5% too small.", "r²SCAN puts europium's filled 4f states too high, so the real gap may be much wider than r²SCAN's.", "The ground state's two gaps alone don't show whether spin–orbit coupling has inverted the bands.", "With spin–orbit coupling a gap in r²SCAN+rVV10 is usually too narrow, unless the bands are inverted, so it needn't be nearer the real one than the gap without.", "r²SCAN+rVV10 can choose the wrong magnetic order, or give one to a crystal that really has none."], "caution": "Some of these results are doubtful; see the notes after them.", "structure": {"cell": {"a": 5.557, "c": 8.91}, "sites": [["Cs", "2g", 0, 0.5, 0.3657], ["Ca", "1a", 0, 0, 0], ["Eu", "1b", 0.5, 0.5, 0], ["Bi", "2g", 0, 0.5, 0.8055]], "relaxed_in": "r²SCAN+rVV10", "starting_structure": "a calculated one from the Open Quantum Materials Database"}, "values": {"conductivity_W_per_m_K": 1.1, "conductivity_by_axis_W_per_m_K": {"a": 1.2, "b": 1.2, "c": 0.69}, "isotopically_pure_conductivity_W_per_m_K": 1.1, "conductivity_in_100_nm_grains_W_per_m_K": 0.77, "conductivity_by_axis_within_one_100_nm_grain_W_per_m_K": {"a": 0.91, "b": 0.91, "c": 0.5}, "frequency_below_which_heat_is_carried_in_100_nm_grains_cm-1": {"50%": 26, "90%": 69}, "percent_of_heat_by_the_lowest_three_branches_in_100_nm_grains": 68, "lattice_thermal_diffusivity_mm2_per_s": 1.2, "isochoric_heat_capacity_MJ_per_m3_K": 0.89, "heat_carriers": {"median_free_path_nm": 26, "median_speed_km_per_s": 1.3, "median_lifetime_ps": 19, "percent_of_heat_capacity_that_carries_half_the_heat": 1.9}, "frequency_below_which_heat_is_carried_cm-1": {"50%": 22, "90%": 60}, "percent_of_heat_by_frequency_cm-1": {"0 to 10": 18, "10 to 20": 26, "20 to 30": 24, "30 to 40": 10, "40 to 50": 6, "50 to 60": 5, "60 to 70": 3, "70 to 80": 0, "80 to 90": 1, "90 to 100": 2, "over 100": 3}, "percent_of_heat_by_branch": {"1": 28, "2": 28, "3": 21, "4": 3, "5": 2, "6": 1, "7 to 18": 18}, "modes_that_carry_the_most_heat": [{"branch": 3, "at": "q = (1/15, 0, 0)", "equivalent_wavevectors": 4, "frequency_cm-1": 10, "speed_km_per_s": 2.4, "lifetime_ps": 100, "percent_of_heat": 3.1}, {"branch": 1, "at": "q = (1/15, 0, 1/9)", "equivalent_wavevectors": 8, "frequency_cm-1": 7, "speed_km_per_s": 1.3, "lifetime_ps": 200, "percent_of_heat": 2.8}, {"branch": 2, "at": "q = (1/15, 1/15, 0)", "equivalent_wavevectors": 4, "frequency_cm-1": 9, "speed_km_per_s": 1.5, "lifetime_ps": 210, "percent_of_heat": 2.2}, {"branch": 2, "at": "q = (1/15, 1/15, 1/9)", "equivalent_wavevectors": 8, "frequency_cm-1": 10, "speed_km_per_s": 1.5, "lifetime_ps": 110, "percent_of_heat": 2.0}, {"branch": 3, "at": "q = (1/15, 0, 1/9)", "equivalent_wavevectors": 8, "frequency_cm-1": 12, "speed_km_per_s": 2.1, "lifetime_ps": 43, "percent_of_heat": 1.8}, {"branch": 2, "at": "q = (2/15, 1/15, 1/9)", "equivalent_wavevectors": 16, "frequency_cm-1": 14, "speed_km_per_s": 1.5, "lifetime_ps": 47, "percent_of_heat": 1.4}, {"branch": 3, "at": "q = (1/15, 1/15, 1/9)", "equivalent_wavevectors": 8, "frequency_cm-1": 16, "speed_km_per_s": 2.2, "lifetime_ps": 31, "percent_of_heat": 1.2}, {"branch": 3, "at": "q = (1/15, 1/15, 0)", "equivalent_wavevectors": 4, "frequency_cm-1": 14, "speed_km_per_s": 2.4, "lifetime_ps": 47, "percent_of_heat": 1.2}], "heat_capacity_weighted_anharmonic_linewidth_percent_of_frequency": 1.8, "cubic_forces_at_classical_thermal_displacements_percent_of_harmonic": 22, "four_phonon_percent_of_heat_carrying_phonons_scattering": 15, "tunnelling_percent_of_conductivity": 3}, "ground_state": {"method": "r²SCAN+rVV10", "program": "dft", "energy_above_hull_meV_per_atom": 1, "magnetic_order": "antiferromagnetic"}, "notes_on_the_results": {"notes": ["The conductivity would be 23% higher without four-phonon scattering, and 1% lower in the relaxation-time approximation.", "Our own correction for the longest sound waves, which phono3py's mesh samples poorly, gives 8% of the conductivity.", "The grains' walls are taken to scatter every phonon. The conductivity in grains includes 0.03 W/(m K) of tunnelling, which was calculated again with the walls' scattering added to the modes' widths. The values by axis within one grain include tunnelling.", "By the fitted force constants, the lowest optical mode at Γ is 39 cm⁻¹, moving the atoms mostly perpendicular to c, with 70% of its kinetic energy on Cs and 20% on Bi; and the lowest mode of the waves that double the cell, at Z, is 12 cm⁻¹, moving the atoms mostly perpendicular to c, with 57% of its kinetic energy on Bi, 21% on Eu and 17% on Cs. Under 40 cm⁻¹ the fit can be off by tens of cm⁻¹, and can hide a weak instability. A mode can be low because its atoms are heavy, so these shares needn't show which atom is held most loosely.", "A separate calculation of its harmonic spectrum, by frozen waves, found no imaginary mode at its own wavevectors."]}, "run_times": {"this_property": ["Drawing of randomly displaced supercells: 1 s on 4 vCPUs (AMD EPYC).", "r²SCAN+rVV10 single point, 80 runs (spin-polarised): from 41 s (36 atoms, 12 k-points) to 8.4 min (60 atoms, 18 k-points) on 16 vCPUs, summing to 3.5 h.", "PBEsol+U single point, 2 runs (12 atoms, spin-polarised): 32 s (3×3×3 k-mesh) and 79 s (128 k-points) on 4 vCPUs (Intel Xeon).", "PBEsol+U relaxation (12 atoms, 36 k-points, spin-polarised, 6 steps): 69 s on 4 vCPUs (Intel Xeon).", "PBEsol+U relaxation (12 atoms, 5×5×5 k-mesh, spin-polarised, 2 steps): 19 s on 16 vCPUs (Intel Xeon).", "PBEsol+U single point with band energies (12 atoms, 5×5×5 k-mesh, bands at 46 k-points, spin-polarised): 27 s on 16 vCPUs (Intel Xeon).", "PBEsol+U single point with band energies (12 atoms, 5×5×5 k-mesh, bands at 3 k-points, spin-polarised): 55 s on 4 vCPUs (Intel Xeon).", "PBEsol+U DFPT permittivity and Born charges with their ground state (12 atoms, 54 k-points, further k-points of its own for the field's response, spin-polarised): 75 s on 16 vCPUs (AMD EPYC).", "phono3py and FourPhonon, phonon Boltzmann transport with three-phonon scattering and randomly sampled four-phonon processes, after a fit of force constants to given forces (6 atoms, 2,025 three-phonon q-points): 3.7 min on 16 vCPUs (Intel Xeon).", "Together these used 57 vCPU-hours."]}}